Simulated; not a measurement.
{"fragment": "MoF5", "formula": "MoF5", "covered_by": "O*, 12 in the cell, or 10.7 a nm²", "face": "Mo(110)", "about": "Part of a network of reactions for the thermal atomic layer deposition of Mo on itself. The slab was cut from the crystal at rev-vdW-DF2's lattice (a = 3.149 Å), and is 6.7 Å thick, with its lowest 50% of atoms held. In rev-vdW-DF2's tests of this slab with Cl, CO and an adatom, a finer k-mesh than the energies' moved an energy of adsorption by up to 0.03 eV (1.5%), a wider cell (where the site was the same) by 0.02 eV (0.8%), and more held layers by 0.02 eV (0.9%), where the percentages are of those energies' mean size. ", "method": "Plane-wave PAW DFT in our DFT code. rev-vdW-DF2 made the structures and vibrations, from starts that learned potentials proposed, and r²SCAN+rVV10, optB88-vdW and RPBE are single points on those structures. optB88-vdW is close kin to rev-vdW-DF2, so their agreement shows little. RPBE has no dispersion, so it binds large fragments too weakly, to the slab and to each other. A star marks what is adsorbed. Energies are electronic, with no zero-point energy unless they say so. PET-MAD ran with D3 dispersion. The slab is Mo64, with its lowest 32 atoms held, in a cell of 1.12 nm² by 25 Å, with a dipole correction. Its k-mesh is 2×2 shifted for structures and 3×3 for energies, which are extrapolated from a Gaussian smearing of 0.2 eV. Each energy had a search for lower electronic states. rev-vdW-DF2's also tested for a magnet, and the other methods have spin only where it found one. In a bond or a structure the slab's atoms are marked (s) and the layer's (l), and z is from the slab's highest atom under the layer alone. Atoms count as bonded within 1.22 times the sum of their covalent radii plus 0.1 Å, and hollows of different stacking aren't told apart. Wavenumbers are with the slab held still, so by the reduced mass the stretch of a bond to one of its atoms is too low, by up to about half where that atom is much the lighter. The layer is held still too, so the stretch of a heavy atom's bond to one of its light atoms can be several times too low. The layer's copies are spectators, and whatever the equation names is added to them. Every structure has that same count, which stay whole on the slab but are arranged anew, and its energy is taken against the layer alone, as its own search arranged it, which needn't be the lowest way. What is added can squeeze the spectators into the rest of a small cell, which can cost more than on a wide face at this coverage. Only a metal atom that is added, bare or in a complex, may bond to spectators, and not if one of its ligands is their like. Any other bond to one counts as another species, and so as another step. Whether such a layer would form, or last at a process's temperature, isn't tested here.", "the_layer_alone_in_rev-vdW-DF2": {"copies_by_their_bonds": {"O to 3 Mo": 11, "O to 4 Mo": 1}}, "known_errors": ["Against 9 binding energies of H, O and small molecules on Ru, Rh and Ir, derived from measurements, the mean absolute error was 0.33 eV (29% of the mean size) in rev-vdW-DF2, 0.49 (43%) in r²SCAN+rVV10, 0.33 (29%) in optB88-vdW and 0.29 (25%) in RPBE. In rev-vdW-DF2, all of them were too strong. RPBE's error is mostly that of NH₃ and two alkanes, which it binds too weakly or not at all. In rev-vdW-DF2, 7 differences between them of over 0.2 eV (0.61 on average) were 25% off, and 100% had the right sign. So rev-vdW-DF2 missed our pass mark (0.2 eV and 25%, with differences under 50% off and 85% right in sign). Trends between faces are barely tested. No measured case had a halogen, a precursor or a large ligand, or was on Mo or a compound.", "In all 26 whole reactions that were checked against tabulated enthalpies (of metal halides, carbonyls and RuO₄), all four methods put the way from the gaseous precursor to the film too far uphill, by a mean 1.6 to 1.9 eV a molecule (47% to 57% of the mean size). Their spread doesn't show this error, and how it's shared among the steps is unknown.", "That check is of clean faces. Among spectators only two values were checked, water's binding among O on Ru and CO's barrier to burning among O on Rh (with 0.44 of a layer, against the measured 0.5), and the mean absolute error was 0.18 eV (20% of the mean size) in rev-vdW-DF2, 0.33 (37%) in r²SCAN+rVV10, 0.18 (21%) in optB88-vdW and 0.27 (30%) in RPBE. These are too few for a pass.", "A lower arrangement may exist. A fragment that is no step's reactant has seldom had such a start.", "Of 161 random states and tops on covered faces, a search twice as long from another seed found one lower by over 0.1 eV for 29 (18%), by 1.12 eV at most, and only a higher one for 25. It found one for 1 of the 2 that had none.", "In 14 random cases with no spin in the narrower cells, VASP's r²SCAN+rVV10 gave the saddles' heights over their two ends within 0.008 eV of this program's on average (1.0% of their mean size), and 0.04 eV at worst."], "search": "The learned potential PET-MAD relaxed 56 starts, and then 32 changes to the lowest. The starts brought the free molecule down onto the layer or into a hole in it, or took its poses from the clean face, so a lower form may lie behind a barrier. Some were set aside, as it broke up (7 starts). Another learned potential relaxed the lowest again. DFT relaxed 6 of the proposed structures.", "reaction": "MoF5(g) → MoF5*", "its_energy_eV": {"covered": {"rev-vdW-DF2": -1.83, "r²SCAN+rVV10": -2.28, "optB88-vdW": -1.95, "RPBE": -0.28, "range": "2.00 eV, 126% of their mean size (0.45 eV without RPBE)", "signs": "agree"}, "clean": {"rev-vdW-DF2": -4.0, "r²SCAN+rVV10": -4.52, "optB88-vdW": -4.08, "RPBE": -2.62}}, "rise_from_the_clean_face_eV": {"rev-vdW-DF2": 2.17, "r²SCAN+rVV10": 2.24, "optB88-vdW": 2.14, "RPBE": 2.34, "range": "0.20 eV, 9% of their mean size (0.10 eV without RPBE)", "signs": "agree"}, "entrance": "PET-MAD pressed the molecule through the layer onto the slab and lifted it off in several ways, and DFT relaxed only the highest point of the lowest one or two, with the height of its centre held and springs that keep its bonds from stretching far, which can raise it. A point whose layer then moved by over 0.8 Å is passed over, so the easiest way in may be lower. It lay 2.2 Å from the slab, and at -0.64 eV against the free molecule in rev-vdW-DF2. So no clear barrier over the gas was seen, but the potential may hide one further in. In rev-vdW-DF2 it takes 0.7 eV/Å to hold it there, so it's on a steep slope, and the top lies elsewhere.", "in_rev-vdW-DF2": {"bonded": "Mo to 1 Mo; F to 2 Mo (×2); Mo to a spectator's O", "bonded_on_the_clean_face": "Mo to 4 Mo; F to 1 Mo (×4)", "bonds_to_the_slab_Å": {"Mo1–Mo(s)": [2.79], "F4–Mo(s)": [2.15, 2.37], "F5–Mo(s)": [2.17, 2.31]}, "own_bonds_Å": {"Mo1–F2": 1.85, "Mo1–F3": 1.83, "Mo1–F4": 2.25, "Mo1–F5": 2.27, "Mo1–F6": 1.86}, "bader_charge_e": -0.69, "bader_charges_e": {"Mo1": 2.34, "F2": -0.53, "F3": -0.52, "F4": -0.71, "F5": -0.7, "F6": -0.57}, "work_function_eV": {"the_layer_alone": 5.94, "with_it": 6.39}, "moment_of_the_cell_μB": 0.69, "wavenumbers_cm-1": "54 74 91 103 125 150 167 202 225 248 269 271 279 367 384 633 654 692", "to_the_nearest_spectators_Å": ["Mo1–O(l) 2.02", "F5–O(l) 2.53", "F5–O(l) 2.82"], "structure_Å": "Mo1 0.00 0.00 2.48; F2 1.43 0.53 3.53; F3 -0.20 -1.56 3.42; F4 -1.86 -0.95 1.63; F5 0.74 1.92 1.50; F6 -1.32 1.22 2.94; Mo(s) 0.17 0.03 -0.31; Mo(s) -1.66 -2.56 -0.09; Mo(s) -2.55 0.00 -0.17; Mo(s) -0.55 2.64 -0.09; Mo(s) 2.24 2.61 -0.11; O(l) 1.37 -0.73 1.19; O(l) -0.21 4.23 1.10; O(l) 3.51 1.63 1.07"}, "doubts": ["Some of these results are doubtful; see the notes after them."], "notes_on_the_results": {"doubts": ["In rev-vdW-DF2 1 of 6 starts of MoF5* didn't stay as they were. The lowest of those became MoF4* + F*, 0.20 eV above the given state, which may be short-lived.", "On PET-MAD 7 of 56 starts of MoF5* broke up, so it may split where it reaches the slab, as most of those starts put it in a ready hole in the layer. Its state is only the lowest that stayed whole.", "In rev-vdW-DF2 4 of 5 starts of MoF5* on the clean face didn't stay as they were. The lowest of those became MoF4* + F*, 0.76 eV below the given state, which may be short-lived.", "On PET-MAD 55 of 64 starts of MoF5* on the clean face broke up, so it may split as it lands. Its state is only the lowest that stayed whole."]}, "run_times": ["a search for a fragment's layers with the learned potential PET-MAD (89 atoms): 1,288 s on 16 vCPUs (AMD EPYC).", "anneals by molecular dynamics, and relaxations with a learned potential, and not DFT (76 atoms): 125 s on one shared H100.", "relaxations with a learned potential, and not DFT, 2 runs (76 to 82 atoms): 1 to 2 s each on one shared H100.", "rev-vdW-DF2 relaxation of a slab in our DFT code, 11 runs (76 to 82 atoms): 40 to 1,187 s each on 16 vCPUs (AMD EPYC, Intel Xeon).", "rev-vdW-DF2 single point on a slab in our DFT code, with a search for lower electronic states, 8 runs (76 to 82 atoms): 20 to 542 s each on 16 vCPUs (AMD EPYC).", "a search for a fragment's poses with the learned potential PET-MAD (70 atoms): 391 s on 16 vCPUs (AMD EPYC).", "a search for a fragment's poses among spectators with the learned potential PET-MAD (82 atoms): 413 s on 16 vCPUs (Intel Xeon).", "r²SCAN+rVV10 single point on a slab in our DFT code, with a search for lower electronic states, 4 runs (76 to 82 atoms): 150 to 1,031 s each on 16 vCPUs (AMD EPYC, Intel Xeon).", "optB88-vdW single point on a slab in our DFT code, with a search for lower electronic states, 4 runs (76 to 82 atoms): 59 to 783 s each on 16 vCPUs (AMD EPYC, Intel Xeon).", "RPBE single point on a slab in our DFT code, with a search for lower electronic states, 4 runs (76 to 82 atoms): 35 to 384 s each on 16 vCPUs (AMD EPYC).", "rev-vdW-DF2 force constants of an adsorbate by finite differences in our DFT code (82 atoms): 2,728 s on 16 vCPUs (Intel Xeon).", "rev-vdW-DF2 relaxation with a molecule's height held in our DFT code, with the learned potential PET-MAD choosing the steps, 2 runs (82 atoms): 322 to 461 s each on 16 vCPUs (AMD EPYC, Intel Xeon)."]}